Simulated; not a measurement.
{"formula": "Cu2NpIrO8", "space_group": "Cmmm", "property": "magnetic ordering temperature, exchange couplings and magnons", "method": {"name": "r²SCAN linear response, with a classical Monte Carlo", "program": "The DFT code and UppASD 6.0.2", "known_error": "On insulators it came within a fifth of the measured ordering temperature for 10 of 16 in our first test, but within a quarter for only 3 of 11 in a second, where it gave 0.5 to 5 times the measured one."}, "notes": ["The spins are turned slightly, with all the electrons free to relax, and the energy is mapped on E = −Σ J e·e over pairs of unit vectors, so a positive J favours parallel spins.", "The response is on a k-mesh of 108 points, with 252 empty bands and a smearing of 0.05 eV.", "The response leaves out the U with which the crystal was relaxed.", "The Curie–Weiss temperature is much rougher than an ordering temperature, and can have the wrong sign where couplings compete.", "An element's sites are numbered as they come in the structure.", "The remaining notes are on the crystal's structure and ground state.", "A partly filled 5f shell has several states in r²SCAN, and a calculation can end in one that is up to 0.1 eV per atom above the lowest, with another gap and another ranking of the magnetic orders.", "The ground state's moments on neptunium are the spins alone, without the orbital moments that spin–orbit coupling brings. The real moments on neptunium, and their order, may be quite different, or they may vanish.", "r²SCAN puts the filled 5f levels of neptunium too high and the empty ones too low, so the real gap may be much wider than r²SCAN's, as it was by 1.5 to 2 eV in our tests of three dioxides.", "The ground state's two gaps alone don't show whether spin–orbit coupling has inverted the bands.", "The magnetic orders were compared without spin–orbit coupling, which is strong on Ir, and can change which is lowest.", "r²SCAN+U can choose the wrong magnetic order, or give one to a crystal that really has none.", "Where Cu is beyond divalent, the gap and the moments can be false: r²SCAN with a U gave both to LaCuO₃, whose films are paramagnetic metals (Wang et al., arXiv:2504.07369, 2025)."], "caution": "The crystal's structure or ground state is in some doubt; see the notes after the results.", "structure": {"cell": {"a": 6.376, "b": 7.243, "c": 6.149}, "sites": [["Cu", "4k", 0, 0, 0.257], ["Np", "2b", 0.5, 0, 0], ["Ir", "2c", 0.5, 0, 0.5], ["O", "4g", 0.1896, 0, 0], ["O", "4h", 0.2008, 0, 0.5], ["O", "8n", 0, 0.3209, 0.2656]], "relaxed_in": "r²SCAN+U (U = 3 eV on Cu)", "starting_structure": "a calculated one from the Alexandria database"}, "values": {"neel_temperature_K": null}, "ground_state": {"method": "r²SCAN+U", "program": "dft", "energy_above_hull_meV_per_atom": 52, "magnetic_order": "antiferromagnetic"}, "notes_on_the_results": {"notes": ["Because of the f moments of Np, none of the figures below is given as a value.", "In this calculation it is a metal, although the ground state has a gap, so what follows are a metal's couplings and may be far from the insulator's. Its spins are Cu 0.87, Np 1.11 and Ir 2.09 μB, with what they induce around them. The moment on O1 (0.12 μB) counts as induced, and not as a spin. Spin–orbit coupling is left out, and the functional describes the f moments of Np badly, so what follows may be far from the truth.", "The chief couplings in meV, each with the first atom's number of such neighbours and how their spins lie: Cu–Cu +22.1 (1 at 2.99 Å, parallel), −6.4 (1 at 3.16 Å, parallel); Np–Ir +8.7 (2 at 3.07 Å, parallel); Cu–Ir −2.5 (2 at 3.52 Å, opposed), +3.3 (2 at 3.92 Å, parallel); Cu–Np +1.6 (2 at 3.56 Å, opposed). They are chosen by strength, number and nearness, and the strongest left out is Ir–Ir +4.8 (2 at 6.38 Å, parallel).", "All of one atom's couplings add up to: Cu +37.8, Np +20.6, Ir +64.8 meV. In such a sum each counts as positive where it favours this order. The model fades them out between 7 and 14 Å, and each sum is of the faded ones, though the chief couplings are given whole. Couplings that aren't listed change these sums markedly. In the model, parallel spins lie 10 meV per spin above this order, with the structure held.", "In the model this order is stable against every small turn, so no spiral, canting or other order lies lower.", "In a classical Monte Carlo (UppASD) it orders at 123 K, against 173 K in mean field. Pairs with the small moments of Cu and Np carry 92% of the couplings. Such moments change their size as they turn, which the model leaves out, so the temperatures are rough. The Curie–Weiss temperature is +59 K.", "Magnons, by UppASD's linear spin-wave theory without anisotropy: their band is 174 meV wide, and long waves travel at 11 km/s in the fastest direction and 7.3 in the slowest. The higher magnons would be broadened by the electrons' spin flips.", "The remaining notes are on the crystal's structure and ground state.", "Started from a learned potential's guess instead, DFT relaxes the crystal into another form, with space group P-1 and 11.37 Å³ per atom, which is 9 meV per atom lower, and which the energy above the hull doesn't count."]}, "run_times": {"this_property": ["r²SCAN single point (24 atoms, 54 k-points, spin-polarised, light settings): 95 s on 4 vCPUs (Intel Xeon).", "r²SCAN single point with exchange couplings (24 atoms, 108 k-points, spin-polarised): 18 min on 16 vCPUs (AMD EPYC).", "UppASD, classical Heisenberg Monte Carlo temperature scan with the model's ground state and spin waves (8 spins and 1,272 couplings per cell, supercells of some thousands of spins): 27 s on 16 vCPUs (AMD EPYC).", "Together these used 5.0 vCPU-hours."]}}